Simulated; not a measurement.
{"formula": "Sn2O(SO4)", "space_group": "P-42_1c", "property": "point defect", "of": {"defect": "O vacancy", "site": ["O", "8e", 0.1583, 0.7151, 0.0055]}, "method": {"name": "r²SCAN supercell at one k-point, searched from several starting structures in PBEsol, corrected for its size, and set against HSE06's band edges", "program": "VASP 6.6.1, with our DFT code for the band edges and the permittivity, and pydefect 0.10.1 for the correction", "known_error": "Seven anion vacancies' levels were 0.6 eV from measured ones on average; formation energies were 0.5 eV off for Schottky and Frenkel pairs, nearly all in halides, and a like calculation of neutral oxygen vacancies was 0.8 eV off."}, "notes": ["The remaining notes are on the crystal's structure and ground state.", "The gap in r²SCAN is typically 20 to 30% too narrow, by our tests."], "caution": "Some of these results are doubtful; see the notes after them.", "structure": {"cell": {"a": 10.979, "c": 8.974}, "sites": [["Sn", "8e", 0.005, 0.1618, 0.1337], ["Sn", "8e", 0.0154, 0.2896, 0.757], ["S", "8e", 0.2072, 0.7925, 0.5078], ["O", "8e", 0.0169, 0.1266, 0.8881], ["O", "8e", 0.102, 0.8322, 0.5989], ["O", "8e", 0.1521, 0.321, 0.438], ["O", "8e", 0.1583, 0.7151, 0.0055], ["O", "8e", 0.1653, 0.1871, 0.65]], "relaxed_in": "r²SCAN", "starting_structure": "a calculated one from the Materials Project"}, "values": {"host_band_gap_eV": 4.59, "stable_charges": [2, 0], "further_charges_may_be_stable": true, "transition_levels": [{"charges": "+2/0", "above_valence_band_eV": 1.01, "below_conduction_band_eV": 3.58}], "formation_energy_with_fermi_level_at_valence_band_top_eV": {"+2": null, "+1": 0.39, "0": null}, "formation_energy_with_fermi_level_in_mid_gap_eV": null, "growth_for_these_energies": {"favours_the_defect": "most", "chemical_potentials_from_elements_at_0_K_eV": {"O": -1.72}, "in_equilibrium_with": ["the phases into which the crystal would decompose, in its place", "elemental S", "solid SnO₂ from the Materials Project", "solid Sn(SO₄)₂ from the Materials Project"]}, "capture_of_a_carrier": {"charge_before": 2, "captures": "electron", "zero_phonon_line_eV": 3.13, "relaxation_energy_eV": null, "mean_phonon_energy_meV": null, "huang_rhys_factor": null, "classical_barrier_to_nonradiative_capture_eV": null, "emission_peak_if_radiative_eV": null, "emission_width_at_300_K_eV": null}}, "ground_state": {"method": "r²SCAN", "program": "our DFT code", "energy_above_hull_meV_per_atom": 164, "magnetic_order": "none"}, "notes_on_the_results": {"notes": ["Charges from +2 to −4 were calculated, in a supercell of 128 atoms whose images lie 14.2 Å apart. There, at one mean-value k-point, away from Γ, VASP relaxed about 27 defect structures with PBEsol, and then, with r²SCAN, the best at each charge that the defect held. A relaxation stops, often at its first step in the second functional, once it is predicted to gain under 4 meV more in the first or 8 meV in the second, and that gain is counted. One that runs out of steps may have up to 50 meV left. The size correction (after Kumagai and Oba) uses a static permittivity of 15.7 to 17.3 by axis. Of the two sites on which it settled, it is on the one that is lowest at a charge of +2, by 0.22 eV in PBEsol. Its other charges were started only there, and on another site its levels may differ. Of the five sites that O has, only three were calculated.", "Aligned by the mean electrostatic potential, HSE06's valence-band top lies 0.38 eV below r²SCAN's, and its conduction-band bottom 0.27 eV above r²SCAN's, whose gap is 3.94 eV with the supercell's settings. These values leave out spin–orbit coupling, which narrows the ground state's gap by 0.02 eV. Unless it is said below, a deep level stays put while those edges move, so its depth changes by that edge's shift.", "The level (+2/0) takes more than one electron at once (negative U), and there the charge +1 lies 0.45 eV higher.", "At a charge of +2, one O atom nearby moves 2.2 Å, and then has 1 S at 1.63 Å and 1 Sn at 2.00 Å, while one other O atom moves 2.1 Å. At a charge of 0, its nearest S (at first 1.48 Å away) moves about 0.2 Å inwards. At a charge of −3, with one unpaired electron and 59% of the atoms' spin on one Sn, one Sn atom nearby moves 2.0 Å towards the site, and then has 1 S at 2.61 Å, 3 Sn at 2.95 to 3.42 Å and 1 O at 2.97 Å. At a charge of −4, one Sn atom nearby moves 2.2 Å, into the empty site, and then has 1 S at 2.57 Å, 3 Sn at 2.95 to 3.26 Å and 1 O at 3.04 Å.", "At a charge of −2 it or the atoms near it can rearrange, but the best such structure that was found misses being stable by 0.00 eV where it comes nearest: its nearest S (at first 1.48 Å away) moves about 0.05 Å outwards.", "These energies put the crystal 164 meV per atom above its competing phases of other formulas, so it is taken as level with them, which narrows the chemical potentials' range or fixes them.", "At a charge of +2 the defect can capture an electron from the conduction-band bottom, which frees 3.13 eV. The energy that the atoms then give to phonons is uncertain, since before they move the captured carrier may lie partly in a band, so it isn't given, and nor is what follows from it. Any error in HSE06's gap passes into these energies. This capture is at the level (+2/+1), 1.46 eV above the valence-band top and 3.13 eV below the conduction-band bottom. That isn't among the levels above, since the state at a charge of +1 misses being stable by 0.45 eV where it comes nearest. In that state, with one unpaired electron and 49% of the atoms' spin on one Sn, one O atom nearby moves 1.0 Å, to lie between two empty sites, and then has 1 S at 1.56 Å, while one other O atom moves 0.6 Å towards the site. The electron is taken from its band's edge, though by this method it first traps itself in this crystal, by 0.81 eV, which would lower the zero-phonon line by as much.", "It didn't settle on every site, so a lower one may have been missed. At a charge of −3 or −4 the defect has more electrons than its kind usually holds. The extra electrons may be trapped on the host's atoms beside it, and no run shows whether they would be lower if trapped far away.", "Where this defect's charge is −3 or −4, an atom has left its site, or a carrier lies some way off, so the defect has no clear centre. The size correction's point charge is then put at whichever of several places, among the defect's parts, makes the correction largest. One point charge describes so extended a defect only roughly, so those energies and their levels are less sure.", "A charge more negative than −2 would be unusual for this defect, and isn't counted. Whether a charge more negative than 0 is stable isn't known, since that turns on an energy that this method can't give.", "These numbers aren't settled, and are only for information. With the Fermi level at the valence-band top, the formation energy came out at 4.80 eV at a charge of −1, 8.55 eV at −2, 12.35 eV at −3 and 16.32 eV at −4.", "O₂ is taken as no richer than at 1000 K and 1 bar, and all else is at 0 K. With the Fermi level near enough to the valence-band top its energy is below zero, so it would form until it had pushed the Fermi level back. No growth is in equilibrium with so unstable a crystal. Its own atoms' chemical potentials are on average 0.16 eV higher than those that are used, and one element's may be many times that, which would shift the formation energies, but not the levels.", "By this method, the last hole at a charge of +2 is bound hardly more deeply, if at all, than one that traps itself in the perfect crystal, which gains 1.01 eV with its self-interaction avoided. So it may belong or pass to the host, and that charge may not be stable. At a charge of −4 it has in effect become Sn on O's site beside a vacancy of Sn. No barrier to that change was calculated, so a plain vacancy may persist, with other levels. Only the nearest neighbours are listed, so longer bonds may be left out. HSE06 often makes so wide a gap too narrow, by a few tenths of an eV or, in the widest, by over 2 eV, so levels may lie further from one edge or both than is given, and one just inside the true gap may be missed. The edges' error also passes into the formation energies of charged states, and of those with a shallow or localised carrier.", "At +2 the search also started with the cation that has lost its O bonded to another anion nearby. The sites were compared without such starts, which only the reported one had. Where that left a charge with several likely forms, r²SCAN relaxed each, and chose among them. A lower form that none of the starts leads to isn't ruled out.", "At some charges this defect may have a lower structure than the one that is described here, on this site or another. So the values that this is likeliest to change aren't given, and the others are for the structures that were found.", "The remaining notes are on the crystal's structure and ground state.", "Learned potentials relaxed some other structures of this formula and put them higher, and DFT didn't calculate them, so one may still be lower."]}, "run_times": {"this_property": ["Our DFT code, r²SCAN single point, 2 runs (64 atoms): 30 s (3×3×3 k-mesh) and 2.2 min (54 k-points) on 4 vCPUs (Intel Xeon).", "Our DFT code, HSE06 single point (64 atoms, 4 k-points): 5.3 min on 32 vCPUs (Intel Xeon).", "Our DFT code, r²SCAN single point with band energies (64 atoms, 16 k-points, bands at 4 k-points): 25 s on 16 vCPUs (Intel Xeon).", "Our DFT code, r²SCAN DFPT Γ-point phonons, permittivity and Born charges with their ground state (64 atoms, 3×3×3 k-mesh, further k-points of its own for the field's response): 9.2 min on 16 vCPUs (AMD EPYC).", "pydefect, finite-size charge corrections, 35 runs: 2 to 4 s each on 4 vCPUs, summing to 94 s.", "Its runs, timed or not, include those on the perfect crystal, and any on an element, but not those behind its hull of competing phases."]}}